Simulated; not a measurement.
{"formula": "KUTaO6", "space_group": "Imma", "property": "relaxed structure and formation energy", "method": {"name": "r²SCAN", "program": "dft", "known_error": "On compounds of Pa to Cm in our tests, with or without rVV10, it missed over 50 measured formation enthalpies by 0.07 to 0.08 eV per atom and 147 volumes by 2.2% on average. Its competing phases and elements may have used any of our builds. Put on one zero, their energies agreed within 0.13 meV per atom in nine of ten, but about one magnetic run in fifty ended in another state."}, "notes": ["A learned potential took the relaxation's first steps, and DFT finished it. No distortion of lower symmetry was looked for, except any that an order of spins or orbitals brings, so the crystal may be unstable against one.", "The values with spin–orbit coupling rest on a further run, with no atom moved. All the others leave it out. With Pa to Cm we haven't tested the coupling's effect on the formation energy against measurement, and it can differ much between functionals and between programs.", "The hull is built from a list of measured and predicted phases of these elements, in the same method. Most of those were relaxed by a learned potential and then loosely by DFT, which in a few left the potential's cell as it was.", "In our tests the cohesive energies of 22 transition metals missed by 0.4 eV per atom on average, and a compound carries its elements' errors in proportion.", "In our tests the cohesive energies of Th to Cm missed by up to 1 eV per atom.", "A label such as O1 counts that element's sites, in the structure's order.", "The formation energy is relative to bcc K, α-U, bcc Ta and O₂ molecules.", "Our list of phases has no other structure of this formula, so none was compared.", "Uranium has no stable isotope, so this crystal is radioactive.", "Where empty 5f levels set the gap, that in r²SCAN can be far narrower than a hybrid functional's, and we haven't tested it against measurement.", "With spin–orbit coupling a gap in r²SCAN is usually too narrow, so it needn't be nearer the real one than the gap without."], "values": {"formation_energy_eV_per_atom": -3.032, "energy_above_hull_meV_per_atom": 55, "cohesive_energy_eV_per_atom": 6.51, "band_gap_eV": 2.04, "gap_is_direct": false, "least_direct_gap_eV": 2.06, "density_g_per_cm3": 5.88, "volume_Å3_per_atom": 17.39, "magnetic_order": "none", "formation_energy_with_spin_orbit_eV_per_atom": -3.061, "band_gap_with_spin_orbit_eV": 1.7, "least_direct_gap_with_spin_orbit_eV": 1.71, "dimensions_of_bonding": 3, "is_polar": false, "nearest_neighbours_Å": {"Ta–O": 1.95, "U–O": 2.06, "K–O": 2.82}, "neighbours": {"K": "9 O (1 at 2.82, 4 at 3.35 and 4 at 3.42 Å) [2 more O at 3.72 Å]", "U": "6 O (4 at 2.06 and 2 at 2.11 Å) [UO₆ octahedron]", "Ta": "6 O (2 at 1.95 and 4 at 1.99 Å) [TaO₆ octahedron]", "O1": "2 Ta at 1.95 Å (145° apart) and 1 K at 2.82 Å", "O2": "2 U at 2.11 Å (137° apart)", "O3": "1 Ta at 1.99 Å, 1 U at 2.06 Å and 2 K at 3.35 and 3.42 Å"}, "shortest_distances_of_other_pairs_Å": {"Ta–Ta": 3.72, "U–Ta": 3.81, "K–Ta": 3.88, "U–U": 3.93}, "lowest_mixture_of_other_formulas": [{"formula": "K2U2O7", "space_group": "P2_1", "share_of_atoms": 0.489, "formation_energy_eV_per_atom": -3.075, "structure_is_from": "the Materials Project"}, {"formula": "KTa5O13", "space_group": "Pbcm", "share_of_atoms": 0.422, "formation_energy_eV_per_atom": -3.068, "structure_is_from": "the Materials Project"}, {"formula": "UO3", "space_group": "I4/mmm", "share_of_atoms": 0.089, "formation_energy_eV_per_atom": -3.24, "structure_is_from": "our own calculations"}], "energy_above_that_mixture_meV_per_atom": 55}, "structure": {"cell": {"a": 7.431, "b": 7.861, "c": 10.717}, "sites": [["K", "4e", 0, 0.25, 0.5682], ["U", "4a", 0, 0, 0], ["Ta", "4c", 0.25, 0.25, 0.25], ["O", "4e", 0, 0.25, 0.3053], ["O", "4e", 0, 0.25, 0.9283], ["O", "16j", 0.1987, 0.0707, 0.1235]], "relaxed_in": "r²SCAN", "before_relaxation": {"source": "a calculated one from the Alexandria database", "space_group": "Imma", "cell": {"a": 7.497, "b": 7.908, "c": 10.797}, "sites": [["K", "4e", 0, 0.25, 0.5773], ["U", "4a", 0, 0, 0], ["Ta", "4c", 0.25, 0.25, 0.25], ["O", "4e", 0, 0.25, 0.3062], ["O", "4e", 0, 0.25, 0.9286], ["O", "16j", 0.1974, 0.0697, 0.1241]]}}, "notes_on_the_results": {"notes": ["Through its 6 O, U shares corners with 2 U (U–O–U 137°) and 4 Ta. Through its 6 O, Ta shares corners with 4 U and 2 Ta (Ta–O–Ta 145°). That count leaves out K.", "No moments survive from a start with parallel spins.", "The band gap is indirect, from the zone-boundary point k = (0, 0.5, 0.5) to Γ. The least direct gap lies at the zone-boundary point k = (0, 0, 1). Here k is in the reciprocal axes of the conventional cell."]}, "run_times": {"relaxation_and_ground_state": ["The learned potential PET-OMat, first guess at the structure, which DFT may not use (18 atoms): 9 s on 4 vCPUs (Intel Xeon).", "r²SCAN single point, 3 runs (18 atoms): from 9 s (3×3×3 k-mesh) to 34 s (3×3×3 k-mesh, spin-polarised) on 4 vCPUs (Intel Xeon), summing to 68 s.", "r²SCAN relaxation (18 atoms, 3×3×3 k-mesh, 6 steps): 68 s on 4 vCPUs (Intel Xeon).", "r²SCAN single point with band energies, 2 runs (18 atoms, 3×3×3 k-mesh): 11 s (bands at 55 k-points) and 13 s (bands at 38 k-points) on 16 vCPUs (Intel Xeon).", "r²SCAN+SOC single point with band energies, 2 runs (18 atoms, 3×3×3 k-mesh): 13 s (bands at 10 k-points) and 19 s (with a search for the band edges over many further k-points) on 16 vCPUs (Intel Xeon).", "Together these used 25 vCPU-minutes."]}}